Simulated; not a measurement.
{"formula": "FeCu3Al4", "space_group": "P4/mmm", "property": "Bader charges", "method": {"name": "r²SCAN, with Bader's analysis of the density", "program": "our DFT code", "known_error": "In our tests on over 100 crystals, our DFT code's and VASP's mean charges of an element differed by 0.01 e in the median, and by about 0.3 e at most, in perchlorates, where our DFT code's match a calculation with all the electrons."}, "notes": ["Sites are numbered by element in the order of the structure's list, and are given only where an element's atoms differ by 0.05 e or more.", "A Bader charge is not an oxidation state: in a salt it's usually smaller, and in an alloy it also counts how the atoms share the space.", "Our own script averages the atoms' charges, and gives any maximum of the density on a bond between two like atoms of a non-metal or metalloid to those atoms.", "Electrons between the atoms, as in an electride, count as an atom's unless the density has a maximum there.", "The remaining notes are on the crystal's structure and ground state.", "r²SCAN puts the magnetic metals Cr, Fe and Co too low in energy beside many of their compounds, so one that has been made can seem unstable, most of all where that element is among its competing phases.", "r²SCAN can give a metal moments that are too large, or that the real one lacks, and can choose the wrong order."], "structure": {"cell": {"a": 2.912, "c": 11.874}, "sites": [["Fe", "1a", 0, 0, 0], ["Cu", "1b", 0, 0, 0.5], ["Cu", "2g", 0, 0, 0.2438], ["Al", "2h", 0.5, 0.5, 0.1122], ["Al", "2h", 0.5, 0.5, 0.3703]], "relaxed_in": "r²SCAN", "starting_structure": "a calculated one from the Alexandria database"}, "values": {"mean_charges_e": {"Fe": -2.33, "Cu": -1.37, "Al": 1.61}, "charges_of_unlike_sites_e": {"Cu1": -1.44, "Cu2": -1.34, "Al1": 1.8, "Al2": 1.42}, "mean_basin_volumes_Å3": {"Fe": 19.3, "Cu": 17.5, "Al": 7.2}}, "ground_state": {"method": "r²SCAN", "program": "our DFT code", "energy_above_hull_meV_per_atom": 27, "magnetic_order": "antiferromagnetic"}, "run_times": {"this_property": ["Our DFT code, r²SCAN single point with Bader charges (16 atoms, 432 k-points, spin-polarised): 36 s on 16 vCPUs (AMD EPYC)."]}}